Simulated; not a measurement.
{"formula": "KLiInCl5", "space_group": "C2/c", "property": "relaxed structure and formation energy", "method": {"name": "r²SCAN+rVV10", "program": "dft"}, "notes": ["A learned potential took the relaxation's first steps, and DFT finished it. No distortion of lower symmetry was looked for, except any that an order of spins or orbitals brings, so the crystal may be unstable against one.", "The hull is built from a list of measured and predicted phases of these elements, in the same method. Most of those were relaxed by a learned potential and then loosely by DFT, which in a few left the potential's cell as it was.", "A label such as Cl1 counts that element's sites, in the structure's order.", "The formation energy is relative to bcc K, bcc Li, fcc In and Cl₂ molecules.", "Our list of phases has no other structure of this formula, so none was compared.", "The gap of a halide in r²SCAN+rVV10 is typically 25 to 35% too narrow, by our tests."], "values": {"formation_energy_eV_per_atom": -1.835, "energy_above_hull_meV_per_atom": 24, "cohesive_energy_eV_per_atom": 3.3, "band_gap_eV": 3.9, "gap_is_direct": true, "least_direct_gap_eV": 3.9, "density_g_per_cm3": 2.69, "volume_Å3_per_atom": 26.14, "magnetic_order": "none", "dimensions_of_bonding": 3, "is_polar": false, "nearest_neighbours_Å": {"Li–Cl": 2.32, "In–Cl": 2.51, "K–Cl": 3.05}, "neighbours": {"K": "9 Cl (5 at 3.05 to 3.14 and 4 at 3.63 to 3.85 Å) and 1 Li at 3.85 Å", "Li": "4 Cl (2 at 2.32 and 2 at 2.41 Å) [LiCl₄ tetrahedron, angles 101 to 118°]", "In": "6 Cl (2 at 2.51, 2 at 2.52 and 2 at 2.54 Å) [InCl₆ octahedron, angles 84 to 96°]", "Cl1": "2 In at 2.54 Å (134° apart) and 1 K at 3.10 Å", "Cl2": "1 Li at 2.32 Å, 1 In at 2.51 Å and 2 K at 3.05 and 3.63 Å", "Cl3": "1 Li at 2.41 Å, 1 In at 2.52 Å and 2 K at 3.14 and 3.85 Å"}, "lowest_mixture_of_other_formulas": [{"formula": "K3InCl6", "space_group": "P2_1/c", "share_of_atoms": 0.417, "formation_energy_eV_per_atom": -2.017, "structure_is_from": "the Materials Project"}, {"formula": "InCl3", "space_group": "C2/m", "share_of_atoms": 0.333, "formation_energy_eV_per_atom": -1.461, "structure_is_by_analogy": true}, {"formula": "LiCl", "space_group": "Fm-3m", "share_of_atoms": 0.25, "formation_energy_eV_per_atom": -2.126, "structure_is_from": "the Materials Project"}], "energy_above_that_mixture_meV_per_atom": 24}, "structure": {"cell": {"a": 8.283, "b": 11.524, "c": 9.377, "beta": 110.86}, "sites": [["K", "4e", 0, 0.3549, 0.25], ["Li", "4e", 0, 0.6889, 0.25], ["In", "4a", 0, 0, 0], ["Cl", "4e", 0, 0.086, 0.25], ["Cl", "8f", 0.1136, 0.1955, 0.6062], ["Cl", "8f", 0.1942, 0.4319, 0.9457]], "relaxed_in": "r²SCAN+rVV10", "before_relaxation": {"source": "a calculated one from the Alexandria database", "space_group": "C2/c", "cell": {"a": 8.65, "b": 11.813, "c": 9.761, "beta": 113.66}, "sites": [["K", "4e", 0, 0.3447, 0.25], ["Li", "4e", 0, 0.6956, 0.25], ["In", "4a", 0, 0, 0], ["Cl", "4e", 0, 0.0772, 0.25], ["Cl", "8f", 0.105, 0.1963, 0.6009], ["Cl", "8f", 0.1971, 0.4368, 0.927]]}}, "notes_on_the_results": {"notes": ["Through its 4 Cl, Li shares corners with 4 In. Through its 6 Cl, In shares corners with 4 Li and 2 In (In–Cl–In 134°). That count leaves out K.", "No moments survive from a start with parallel spins.", "The band gap is direct, at Γ."], "on_the_method": {"known_error": "On compounds with a large volume per atom in our tests, it missed measured formation enthalpies by 0.06 eV per atom and volumes by 1.7% on average. Its competing phases and elements may have used any of our builds. Put on one zero, their energies agreed within 0.13 meV per atom in nine of ten, but about one magnetic run in fifty ended in another state."}}, "run_times": {"relaxation_and_ground_state": ["The learned potential PET-MAD, first guess at the structure, which DFT may not use (16 atoms): 14 s on 4 vCPUs (AMD EPYC).", "r²SCAN+rVV10 single point (16 atoms, 24 k-points, spin-polarised): 28 s on 4 vCPUs (Intel Xeon).", "r²SCAN+rVV10 single point (16 atoms, 100 k-points): 10 s on 16 vCPUs (Intel Xeon).", "r²SCAN+rVV10 relaxation (16 atoms, 24 k-points, 5 steps): 12 s on 16 vCPUs (Intel Xeon).", "r²SCAN+rVV10 single point with band energies (16 atoms, 24 k-points, bands at 44 k-points): 16 s on 16 vCPUs (Intel Xeon).", "r²SCAN+rVV10 single point with band energies (16 atoms, 24 k-points, bands at 5 k-points): 14 s on 4 vCPUs (Intel Xeon).", "Together these used 14 vCPU-minutes."]}}